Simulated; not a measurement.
{"property": "core-level binding energies and their shifts (XPS)", "surface": "hydroxylated monoclinic HfO₂(-111), with 2.3 terminal OH and 2.3 bridging OH per nm²", "species": "MeSH (methanethiol), adsorbed whole. Its S is bonded to 1 Hf of the surface. It donates 1 hydrogen bond.", "structure_from": "r²SCAN+rVV10 in our DFT code relaxed it, after a search with a learned potential. It's the lowest structure found in which the adsorbate stays whole, and its reactions, which may lead lower, weren't searched for. In that functional it lies at -1.05 eV from the clean slab and the free adsorbate.", "series": ["Core levels after adsorption of H2S and the thiols, RSH, on hydroxylated monoclinic HfO₂(-111), with 2.3 terminal OH and 2.3 bridging OH per nm², changing the group R", "Core levels after adsorption of MeSH on hydroxylated crystalline oxides, changing the oxide", "Core levels after adsorption of MeSH on the metals, nitrides and oxides that meet in selective deposition, changing the surface", "Core levels after adsorption of MeSH on monoclinic HfO₂(-111), changing how the surface is ended"], "slab": "The slab was cut from the bulk crystal, with 3 trilayers, of which the lowest is held. Water was split on it, at places that were sought with the learned potential PET-MAD and ranked in r²SCAN+rVV10. Its back has the same ending, which is held too. Here its cell has 16 H, 78 O, 36 Hf, C and S in all, on 1.31 nm², which makes 0.76 of the added species per nm². A terminal OH can lean over to bridge two Hf at almost no change of energy, so an adsorbate can move it. On the like face of ZrO₂ every OH is bridging.", "definition": "A binding energy is the energy that takes one electron out of that atom's core shell, with the other electrons relaxed and the nuclei held, as in the main line of an X-ray photoelectron spectrum (XPS). It counts from the clean face's vacuum level, with the substrate's own lines held where they are on the clean face, as spectra are aligned in practice. A measured spectrum counts from the sample's Fermi level, and so lies several eV lower, so it's the distances between the lines here, the substrate's included, that compare with one. A shift is this line less the other, so that a positive one is a higher binding energy. Its initial-state part is the change in the depth of the shell's Kohn–Sham level without a hole, and its final-state part is the rest, which is negative where the hole is better screened. Satellites, multiplets and vibrations are left out.", "method": "Plane-wave PAW DFT in VASP 6.6.1, in r²SCAN, HSE06 and PBEsol, all on that one structure, with a cutoff of 450 eV, real-space projectors, Gaussian smearing of 0.05 eV, the Γ point, and the Coulomb kernel cut off across the vacuum. The PAW files are H, O, Hf_sv_GW, C and S_GW. Each energy is the difference of two self-consistent total energies, with and without the hole (ΔSCF). The hole is spherical and has no spin, and the rest of the core is frozen. The runs have no spin. The electron leaves the slab. Our own classical correction turns the thin slab, with a hole in every cell, into a thick solid with one hole. It treats the hole as a charge in a layered dielectric (after Komsa and Pasquarello, Phys. Rev. Lett. 110, 095505, 2013), whose permittivity is the slab's own answer to a field in r²SCAN. With a hole the bands' fillings are held, with few or no empty bands, so VASP's warnings of too few bands and of their order are expected. The energy is minimised until a step gains under 3 meV, or for at most 16 steps (twice, if those still gain over 30), in PBEsol from the ground state's orbitals, and then in each other functional from the last one's. That aims at the state which grows out of the ground state, though where the hole pulls an empty level down, electrons can drift into it. Charges are Bader's, from critic2, and count the hole's own. They're only a rough guide to a shift, since a hole makes its atom's basin swell, and the border between two atoms of one element moves easily. So a species' gain of Bader electrons overstates what the hole draws from the slab, most of all where its atom is bonded to the surface. A bond here is a distance within about 0.4 Å of the sum of two covalent radii.", "scale": "The calculation gives only differences, so each functional is made to match one measured line of each element, which no shift depends on: S 2p3/2 at 170.2 eV in H2S gas (as given by Jolly, 1980); C 1s at 290.84 eV in CH4 gas (as given by Wang and Chong, 2025); Hf 4f7/2 at 14.2 eV from the Fermi level in hafnium (as given by the X-Ray Data Booklet), with HSE06 made to match r²SCAN on HfCl4 gas instead; O 1s at 539.9 eV in H2O gas (as given by Ozaki et al., 2016). ", "known_errors": "Our lab check was on OH, water and small molecules on oxides, half of them on TiO₂. r²SCAN missed 14 measured shifts between two lines of one element in one sample by 0.30 eV on average, or 11% of their mean size (HSE06 by 0.31 eV and PBEsol by 0.29 eV), and by 1.1 at most, and had the right sign in 14 of the 14 of 0.2 eV or more. It missed 4 distances between lines of unlike elements by 0.34 eV on average, or 0.16% (HSE06 by 0.26 eV and PBEsol by 0.53 eV), and by 0.5 at most. That met our own marks. It had no case like this one, with such a species on this sort of substrate, so these values' errors may be larger. A transition metal's own line in a compound is less sure: r²SCAN missed 6 measured shifts of Ti, Cr, Fe and Co between gases by 0.45 eV on average, or 18% (HSE06 by 0.30 eV). The scale of Hf is set in a metallic crystal, and carries over to other materials less well. On such scales r²SCAN's binding energies of gases were off from measurements by -0.1 to +0.1 eV for Sn, -1.2 to -0.3 eV for Ti, -1.1 to -0.3 eV for Cr, +0.3 to +0.4 eV for Fe and +0.2 to +0.9 eV for Co (at most 0.3%), and no other element was tested. A distance between such a line and another element's has that error too, and shifts between like compounds should be surer. On the molecules by which we chose the PAW files, r²SCAN's shifts differed on average from those of all-electron PySCF, whose whole core relaxes, by 0.29 eV for S (6%; 6 molecules; 0.05 eV in the final-state part alone), 0.05 eV for C (1%; 10 molecules; 0.03 eV in the final-state part alone), 0.04 eV for Hf (2%; 3 molecules; 0.25 eV in the final-state part alone) and 0.03 eV for O (2%; 8 molecules; 0.05 eV in the final-state part alone). In tests on a few insulators and semiconductors, a line moved by 0.03 eV on average and 0.16 at most with the holes twice as far apart, at the same coverage (21 holes, in PBEsol); by 0.03 eV on average and 0.10 at most with a thicker slab (9 holes, in PBEsol); by 0.01 eV on average and 0.08 at most with a finer k-mesh (15 holes, in PBEsol); by 0.03 eV on average and 0.13 at most with a cutoff of 600 eV and exact projectors (9 holes, in r²SCAN). Between our thin slabs of one compound, the distance of the substrate's own lines from each other varies by up to about 0.4 eV (0.7 in SrTiO₃). No shift of a surface species from a free molecule was checked against measurements, and such a one also has the error of the face's vacuum level. The lines are for this coverage, and include the field of the species in the other cells. In three PBEsol tests outside metals, a quarter of the coverage moved a line by 0.14 to 0.37 eV, or 14 to 27% of the species' change to the vacuum level. A line also depends on its structure: bonds 0.02 Å shorter moved one molecule's Hf 4f by 0.22 eV.", "substrate": {"about": "Its own lines are of a hole on one atom near the clean slab's middle, which is only 5 Å under its outermost atoms, moved by their initial-state shifts to the mean of that element's atoms there.", "binding_energy_eV": {"Hf 4f7/2": {"r²SCAN": 21.33, "HSE06": 21.31, "PBEsol": 20.97}, "O 1s": {"r²SCAN": 535.2, "HSE06": 535.2, "PBEsol": 535.35}}, "standard_deviation_of_those_atoms'_levels_in_r²SCAN_eV": {"Hf": 0.05, "O": 0.21}, "electronic_permittivity_in_the_slab's_middle_in_r²SCAN": 4.5, "change_of_the_vacuum_level_from_the_clean_face's_in_r²SCAN_eV": -0.27}, "lines": [{"line": "S 2p3/2", "atom": "S1", "which_is": "S in MeSH, bonded to H and C, and to Hf of the surface", "atoms_like_it_with_itself": 1, "bond_lengths_ang": {"H": [1.37], "C": [1.81], "surface Hf": [2.8]}, "hydrogen_bonds": ["donated to O, 1.84 Å from the H"], "height_over_the_clean_face's_outermost_heavy_atom_ang": 1.0, "binding_energy_eV": {"r²SCAN": 168.41, "HSE06": 168.48, "PBEsol": 168.39}, "shifts": [{"from": "free MeSH's S bonded to H and C", "eV": {"r²SCAN": -1.05, "HSE06": -0.99, "PBEsol": -1.12}, "initial-state_part_in_r²SCAN_eV": 0.67, "final-state_part_in_r²SCAN_eV": -1.72}], "in_r²SCAN": {"bader_charge_without_and_with_the_hole_e": [-0.18, -0.13], "species'_gain_of_bader_electrons_with_the_hole": 0.22, "correction_for_the_hole's_images_already_included_eV": 2.65}}, {"line": "C 1s", "atom": "C2", "which_is": "C in MeSH, bonded to 3 H and S", "atoms_like_it_with_itself": 1, "bond_lengths_ang": {"H": [1.09, 1.09, 1.09], "S": [1.81]}, "height_over_the_clean_face's_outermost_heavy_atom_ang": 1.6, "binding_energy_eV": {"r²SCAN": 290.47, "HSE06": 290.51, "PBEsol": 290.39}, "shifts": [{"from": "free MeSH's C bonded to 3 H and S", "eV": {"r²SCAN": -1.13, "HSE06": -1.09, "PBEsol": -1.22}, "initial-state_part_in_r²SCAN_eV": 0.23, "final-state_part_in_r²SCAN_eV": -1.36}], "in_r²SCAN": {"bader_charge_without_and_with_the_hole_e": [-0.1, -1.14], "species'_gain_of_bader_electrons_with_the_hole": 0.15, "correction_for_the_hole's_images_already_included_eV": 2.75}}, {"line": "Hf 4f7/2", "atom": "Hf3", "which_is": "surface Hf bonded to 6 O, and to S of the species", "atoms_like_it_with_itself": 1, "bond_lengths_ang": {"O": [2.05, 2.12, 2.14, 2.15, 2.17, 2.24], "species S": [2.8]}, "height_over_the_clean_face's_outermost_heavy_atom_ang": -1.8, "binding_energy_eV": {"r²SCAN": 21.44, "HSE06": 21.43, "PBEsol": 21.07}, "shifts": [{"from": "the substrate's own line", "eV": {"r²SCAN": 0.11, "HSE06": 0.13, "PBEsol": 0.1}, "initial-state_part_in_r²SCAN_eV": 0.11, "final-state_part_in_r²SCAN_eV": 0.0}], "in_r²SCAN": {"bader_charge_without_and_with_the_hole_e": [2.62, 2.73], "correction_for_the_hole's_images_already_included_eV": 2.31}}], "agreement_of_the_functionals": {"shifts_whose_sign_they_agree_on": 3, "shifts_whose_sign_they_disagree_on": 0, "their_mean_span": "0.09 eV, or 12% of the shifts' mean size"}, "clean_face's_top_atoms'_binding_energies_in_r²SCAN_eV": ["Hf bonded to 7 O, 1.9 Å deep: 21.28", "Hf bonded to 7 O, 2.2 Å deep: 21.59", "Hf bonded to 6 O, 1.9 Å deep: 21.52"], "structure": {"about": "In Å, with z along the outward normal. The atoms with lines are numbered, and the rest of the species and the slab's nearest atoms follow.", "cell_ang": [[11.87, 0.0, 0.0], [-4.945, 11.033, 0.0], [0.0, 0.0, 24.0]], "atoms": ["S1 0.00 0.00 0.00", "C2 1.10 1.30 0.62", "Hf3 -0.30 0.24 -2.78", "H 0.52 2.22 0.68", "H 1.45 1.03 1.62", "H 1.93 1.45 -0.06", "H 1.00 -0.91 -0.23", "O 2.55 -1.60 -0.94", "O -0.23 0.01 -4.81", "O 1.74 0.80 -2.71", "O -1.55 -1.38 -2.14", "O 0.82 -1.59 -2.90", "O -0.73 2.31 -2.29", "O -2.35 0.68 -3.57", "H 3.36 -1.65 -0.43", "O 1.91 3.43 -1.61", "H 1.76 -3.23 -1.19", "H 2.42 4.19 -1.22", "H -2.30 1.96 -0.42", "Hf 2.81 -1.04 -2.92", "O 1.24 -3.96 -1.59", "Hf -2.00 0.81 -5.68", "Hf -3.32 -1.31 -3.19", "Hf 2.96 2.39 -3.20", "Hf -0.45 -3.20 -2.67", "Hf -2.80 2.63 -2.89"]}, "run_times": ["the ground state of a slab in VASP, in PBEsol and then r²SCAN and then HSE06, with its answer to a field (132 atoms): 2,899 s on 16 vCPUs (AMD EPYC).", "a core hole of a slab in VASP, in PBEsol and then r²SCAN and then HSE06, 3 runs (132 atoms): 1,525 to 3,169 s each on 16 vCPUs (AMD EPYC)."]}